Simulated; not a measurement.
{"formula": "Mn4Co8Ga3Si", "space_group": "R-3m", "property": "Bader charges", "method": {"name": "r²SCAN, with Bader's analysis of the density", "program": "our DFT code", "known_error": "In our tests on over 100 crystals, our DFT code's and VASP's mean charges of an element differed by 0.01 e in the median, and by about 0.3 e at most, in perchlorates, where our DFT code's match a calculation with all the electrons."}, "notes": ["A Bader charge is not an oxidation state: in a salt it's usually smaller, and in an alloy it also counts how the atoms share the space.", "Our own script averages the atoms' charges, and gives any maximum of the density on a bond between two like atoms of a non-metal or metalloid to those atoms.", "Electrons between the atoms, as in an electride, count as an atom's unless the density has a maximum there.", "The remaining notes are on the crystal's structure and ground state.", "r²SCAN puts the magnetic metals Cr, Fe and Co too low in energy beside many of their compounds, so one that has been made can seem unstable, most of all where that element is among its competing phases.", "r²SCAN can give a metal moments that are too large, or that the real one lacks, and can choose the wrong order."], "caution": "The crystal's structure or ground state is in some doubt; see the notes after the results.", "structure": {"cell": {"a": 3.995, "c": 39.159}, "sites": [["Mn", "6c", 0, 0, 0.1251], ["Mn", "6c", 0, 0, 0.3754], ["Co", "6c", 0, 0, 0.0629], ["Co", "6c", 0, 0, 0.1861], ["Co", "6c", 0, 0, 0.3124], ["Co", "6c", 0, 0, 0.4395], ["Ga", "3a", 0, 0, 0], ["Ga", "6c", 0, 0, 0.2495], ["Si", "3b", 0, 0, 0.5]], "relaxed_in": "r²SCAN", "starting_structure": "a calculated one, made by putting other elements into a structure from the Materials Project or the Crystallography Open Database and relaxing it with the learned potential PET-OMat"}, "values": {"mean_charges_e": {"Mn": 0.55, "Co": -0.38, "Ga": 0.21, "Si": 0.16}, "mean_basin_volumes_Å3": {"Mn": 10.0, "Co": 11.8, "Ga": 11.5, "Si": 11.7}}, "ground_state": {"method": "r²SCAN", "program": "our DFT code", "energy_above_hull_meV_per_atom": 1, "magnetic_order": "ferromagnetic", "kind_of_order_is_decided_in_this_method": false}, "notes_on_the_results": {"notes": ["The remaining notes are on the crystal's structure and ground state.", "The magnetic order is undecided, since the lowest states are too close to rank with confidence."]}, "run_times": {"this_property": ["Our DFT code, r²SCAN single point with Bader charges (16 atoms, 1,352 k-points, spin-polarised): 78 s on 16 vCPUs (AMD EPYC)."]}}